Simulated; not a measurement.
{"formula": "Ag3NbCl8", "space_group": "C222", "property": "Bader charges", "method": {"name": "r²SCAN+rVV10, with Bader's analysis of the density", "program": "our DFT code", "known_error": "In our tests on over 100 crystals, our DFT code's and VASP's mean charges of an element differed by 0.01 e in the median, and by about 0.3 e at most, in perchlorates, where our DFT code's match a calculation with all the electrons."}, "notes": ["A Bader charge is not an oxidation state: in a salt it's usually smaller, and in an alloy it also counts how the atoms share the space.", "Our own script averages the atoms' charges, and gives any maximum of the density on a bond between two like atoms of a non-metal or metalloid to those atoms.", "The remaining notes are on the crystal's structure and ground state.", "r²SCAN+rVV10 puts Cu's and Ag's filled d levels too high, so such a compound's gap is typically 1 to 2 eV too narrow, and can close."], "values": {"mean_charges_e": {"Ag": 0.6, "Nb": 2.42, "Cl": -0.53}, "mean_basin_volumes_Å3": {"Ag": 20.8, "Nb": 10.9, "Cl": 28.7}}, "structure": {"cell": {"a": 8.708, "b": 8.251, "c": 8.487}, "sites": [["Ag", "2a", 0, 0, 0], ["Ag", "4k", 0.25, 0.25, 0.8562], ["Nb", "2d", 0, 0, 0.5], ["Cl", "4g", 0, 0.2952, 0], ["Cl", "4h", 0, 0.2819, 0.5], ["Cl", "8l", 0.1955, 0.014, 0.3017]], "relaxed_in": "r²SCAN+rVV10", "starting_structure": "a calculated one from the Alexandria database"}, "ground_state": {"method": "r²SCAN+rVV10", "program": "our DFT code", "energy_above_hull_meV_per_atom": 57, "magnetic_order": "none"}, "run_times": {"this_property": ["Our DFT code, r²SCAN+rVV10 single point with Bader charges (12 atoms, 144 k-points): 55 s on 4 vCPUs (Intel Xeon)."]}}